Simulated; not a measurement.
{"material": "amorphous Sb₃₃Ge₃₁Se₃₆", "family": "infrared chalcogenide glasses", "design": {"base": "Ge", "second": "Se", "second_percent": 36, "third": "Sb", "third_percent": 33, "fourth": null, "fourth_percent": 0}, "nominal_atomic_percent": {"Ge": 31.0, "Sb": 33.0, "Se": 36.0}, "method": "One cell of this glass, which learned potentials quenched from the melt and DFT then relaxed. One cell's values scatter about the glass's. The melts were cooled under a load, which was chosen to bring six trial glasses near their measured densities. So fast a quench leaves more disorder than a real glass has, and the composition may really crystallise or unmix. VASP then calculated the cells in r²SCAN+rVV10 at one k-point, without spin. A cell counts as relaxed if no force is over 0.15 eV/Å. A learned potential proposes how the ions follow a strain or a field, and directions in which it slides are pinned. That can leave one cell's modulus a fifth too high. The moduli are Voigt's averages, an upper bound. Neighbours are counted within 0.4 Å of the sum of their covalent radii but not across four-membered rings, and their means are over the atoms. The mean bond length averages each kind of bond's median. The formation energy is from the elements' crystals and molecules, whose runs had their own cutoff and k-meshes, with no correction. The electrons' responses are plain r²SCAN's. The spectrum is of independent electrons on a finer mesh, with the empty bands raised by HSE06's shift. Tauc's line is fitted where α is 100,000 to 400,000 per cm. The index is at 1550 nm, from that spectrum alone. The index leaves out the defects' absorption, below the Tauc gap or under 0.25 eV in r²SCAN. A nearly gapless cell's index can be a fifth from the others'.", "check_against_measurements": {"summary": "Against measurements on chalcogenide films and glasses, this method's mean error, and its root-mean-square error in a change, were: density 3% low and 4% (32 cases, and 1 with no value); Young's modulus 14% low and 20% (32 cases); index 7% high and 11% (18 cases); dielectric constant κ 4% high and 24% (8 cases, and 2 with no value); Tauc gap 22% low and 29% (27 cases). Over amorphous materials of all sorts, they were 1% high and 2% for 50 bond lengths, and 1% high and 13% for 53 coordination numbers. Between like materials the Tauc gap did no better than predicting no change. There were too few cases to judge dielectric constant κ. No formation energy or thermal conductivity was compared.", "properties": {"density": {"bar": "met", "least_change_taken_as_resolved": "10%"}, "Young's modulus": {"bar": "missed, with an error in a change of 20%, against a bar of 13% and 44% for predicting no change", "least_change_taken_as_resolved": "22%"}, "refractive index": {"bar": "missed, with an error in a change of 11%, against a bar of 3.5% and 22% for predicting no change", "least_change_taken_as_resolved": "13%"}, "mean bond length": {"bar": "missed, with an error in a change of 2.7% among films, against a bar of 2% and 22% for predicting no change", "least_change_taken_as_resolved": "4%"}, "mean coordination number": {"bar": "missed, with an error in a change of 13% (15% among films), against a bar of 10% and 69% for predicting no change", "least_change_taken_as_resolved": "17%"}}, "failed": {"Tauc gap, between like materials": "an error in a change of 29%, against a bar of 9% and 24% for predicting no change"}}, "atoms_in_the_cell": {"Ge": 30, "Sb": 32, "Se": 35}, "density_g_per_cm3": 5.289, "youngs_modulus_gpa": 31.22, "mean_coordination": 2.948, "mean_bond_length_angstrom": 2.622, "formation_energy_ev_per_atom": -0.043, "refractive_index": 4.44, "tauc_gap_ev": 0.596, "bulk_modulus_gpa": 23.392, "shear_modulus_gpa": 12.219, "hse06_gap_between_levels_at_gamma_ev": 0.724, "failures": ["It gave no response to a field. The electrons didn't reach self-consistency."], "structure_from_the_learned_potential": {"cubic_cell_side_angstrom": 13.991, "positions_angstrom": {"Ge": [[1.713, 11.747, 0.312], [4.833, 7.538, 8.595], [1.598, 13.482, 12.573], [5.0, 11.153, 8.729], [2.631, 1.176, 13.936], [8.076, 2.99, 6.189], [9.736, 3.041, 8.036], [0.287, 5.466, 7.866], [7.292, 4.175, 10.291], [3.243, 6.056, 5.715], [8.483, 9.79, 1.353], [3.199, 5.695, 9.993], [12.465, 11.537, 11.366], [5.586, 9.368, 11.71], [7.792, 10.18, 3.692], [7.494, 13.879, 3.427], [2.501, 0.657, 9.062], [0.006, 10.017, 0.287], [6.421, 5.843, 11.861], [11.634, 10.839, 9.116], [10.888, 11.866, 13.302], [1.427, 8.488, 3.553], [9.536, 9.772, 5.41], [5.551, 3.217, 6.29], [4.246, 9.684, 5.364], [3.914, 0.121, 1.723], [8.796, 6.794, 3.369], [4.691, 10.672, 1.716], [0.212, 12.146, 6.569], [12.091, 9.853, 5.441]], "Sb": [[10.626, 8.089, 1.522], [6.345, 7.867, 3.561], [0.68, 2.523, 1.089], [3.219, 4.626, 0.306], [2.378, 3.106, 10.516], [5.336, 2.914, 8.963], [3.97, 6.678, 12.459], [4.314, 2.616, 12.57], [9.668, 7.923, 12.709], [13.278, 0.124, 11.341], [12.071, 6.531, 6.73], [9.316, 5.464, 9.009], [1.727, 2.755, 3.895], [5.895, 13.558, 11.501], [11.042, 13.738, 4.814], [9.236, 1.021, 9.776], [6.565, 0.335, 8.792], [10.235, 3.824, 13.576], [9.245, 4.228, 4.067], [13.142, 0.066, 1.495], [8.638, 11.102, 7.555], [6.276, 8.515, 0.765], [10.966, 5.699, 11.421], [8.078, 5.909, 0.004], [12.104, 4.357, 4.813], [9.046, 2.236, 1.985], [12.043, 2.386, 6.912], [4.477, 1.929, 3.669], [5.371, 4.327, 2.232], [13.651, 5.787, 12.611], [3.279, 12.718, 10.677], [3.338, 0.062, 6.465]], "Se": [[0.987, 6.682, 9.838], [0.23, 13.908, 8.894], [12.975, 7.807, 4.552], [5.576, 5.649, 6.028], [13.773, 9.626, 11.926], [2.709, 8.094, 6.764], [2.707, 11.483, 6.665], [13.326, 9.844, 7.635], [5.81, 12.84, 1.025], [6.486, 11.884, 4.702], [8.583, 11.459, 13.589], [11.173, 0.233, 13.723], [0.575, 7.95, 1.261], [13.281, 11.511, 4.261], [8.219, 2.472, 11.673], [11.895, 10.744, 1.18], [6.077, 9.399, 7.178], [9.649, 12.641, 2.957], [3.433, 10.303, 13.623], [6.784, 2.776, 0.727], [2.227, 12.555, 2.516], [10.878, 12.675, 7.831], [2.201, 4.303, 6.932], [12.139, 5.204, 0.798], [6.994, 7.69, 10.405], [6.868, 11.254, 10.538], [1.047, 0.711, 5.431], [2.477, 6.207, 3.471], [13.214, 3.574, 8.901], [3.708, 9.348, 9.966], [8.561, 0.656, 5.732], [9.806, 9.353, 9.162], [9.294, 7.42, 5.724], [11.985, 1.632, 3.226], [0.149, 3.29, 12.131]]}}, "structure_relaxed_by_dft": {"cubic_cell_side_angstrom": 14.053, "positions_angstrom": {"Ge": [[1.605, 11.732, 0.201], [4.671, 7.345, 8.516], [1.448, 13.507, 12.564], [5.085, 11.042, 8.792], [2.542, 1.126, 13.912], [8.065, 3.023, 6.208], [9.687, 2.924, 8.114], [0.344, 5.778, 7.838], [7.256, 4.118, 10.512], [3.157, 6.014, 5.743], [8.501, 9.992, 1.3], [3.156, 5.876, 10.2], [12.485, 11.518, 11.415], [5.593, 9.287, 11.751], [7.818, 10.254, 3.658], [7.976, 0.245, 3.083], [2.498, 0.536, 9.125], [14.03, 9.963, 0.263], [6.466, 5.819, 12.126], [11.526, 10.913, 9.179], [11.046, 11.968, 13.447], [1.493, 8.541, 3.552], [9.522, 9.899, 5.449], [5.523, 3.192, 6.256], [4.882, 10.01, 5.287], [3.885, 13.99, 1.529], [8.871, 6.894, 3.384], [4.478, 10.509, 1.558], [0.386, 12.153, 6.801], [12.053, 10.045, 5.547]], "Sb": [[10.579, 8.234, 1.54], [6.358, 7.881, 3.47], [0.725, 2.498, 1.21], [3.298, 4.457, 0.337], [2.661, 3.121, 10.373], [5.411, 2.955, 8.978], [3.981, 6.662, 12.696], [4.361, 2.492, 12.59], [9.53, 8.022, 12.835], [13.217, 0.138, 11.327], [12.03, 6.715, 6.742], [9.216, 5.332, 9.126], [1.973, 2.609, 3.863], [5.776, 13.513, 11.641], [11.148, 13.941, 5.056], [9.163, 0.833, 9.809], [6.418, 0.28, 8.914], [10.455, 4.07, 13.267], [9.297, 4.294, 4.126], [13.28, 0.045, 1.738], [8.452, 11.22, 7.529], [6.302, 8.637, 0.684], [11.131, 6.165, 11.201], [8.248, 5.813, 0.12], [12.098, 4.517, 4.861], [9.411, 2.412, 1.922], [12.133, 2.575, 7.027], [4.634, 1.581, 3.508], [5.448, 4.113, 2.292], [13.757, 5.649, 12.68], [3.16, 12.586, 10.766], [3.45, 0.051, 6.547]], "Se": [[0.915, 6.748, 10.006], [0.164, 0.124, 8.844], [12.904, 8.022, 4.561], [5.512, 5.619, 5.918], [13.694, 9.519, 11.984], [2.744, 7.982, 6.933], [2.937, 11.531, 6.629], [13.243, 9.853, 7.756], [5.711, 12.589, 0.911], [6.388, 11.913, 4.629], [8.727, 11.917, 13.9], [11.526, 0.282, 13.812], [0.654, 7.945, 1.278], [13.246, 11.833, 4.523], [8.326, 2.355, 11.745], [12.041, 10.831, 1.265], [6.366, 9.358, 7.336], [9.902, 12.649, 3.223], [3.35, 10.412, 13.382], [7.007, 2.819, 0.691], [2.14, 12.519, 2.405], [10.935, 12.805, 7.941], [2.023, 4.277, 6.948], [12.279, 5.191, 0.78], [7.108, 7.623, 10.647], [6.895, 11.25, 10.712], [1.146, 0.657, 5.451], [2.355, 6.211, 3.506], [12.992, 4.077, 8.929], [3.713, 9.237, 9.968], [8.434, 0.717, 5.556], [9.655, 9.475, 9.146], [9.281, 7.523, 5.796], [12.047, 1.723, 3.328], [0.202, 3.204, 12.055]]}}, "run_times": ["melt and quench on a learned NEP in LAMMPS, and an anneal on PET-MAD-S 1.6, 6 runs (97 to 103 atoms): 792 to 976 s each on 4 vCPUs (AMD EPYC, Intel Xeon).", "r²SCAN+rVV10 relaxation in VASP, 6 runs (97 to 103 atoms): 463 to 901 s each on 16 vCPUs (AMD EPYC, Intel Xeon).", "r²SCAN response to a field in VASP, with no result, 3 runs: 62 to 9,658 s each on 16 vCPUs (AMD EPYC).", "r²SCAN+rVV10 elastic constants in VASP, 6 runs (97 to 103 atoms): 694 to 1,310 s each on 16 vCPUs (AMD EPYC).", "HSE06 levels in VASP, 4 runs (97 to 103 atoms): 150 to 316 s each on 16 vCPUs (AMD EPYC, Intel Xeon).", "r²SCAN optical spectrum in VASP, 4 runs (97 to 103 atoms): 367 to 705 s each on 16 vCPUs (AMD EPYC, Intel Xeon).", "r²SCAN response to a field in VASP (103 atoms): 2,092 s on 16 vCPUs (Intel Xeon).", "r²SCAN+rVV10 force constants in VASP (103 atoms): 703 s on 16 vCPUs (AMD EPYC)."]}